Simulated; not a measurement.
{"formula": "KTbP4O12", "space_group": "P2_1", "property": "dielectric response", "method": {"name": "r²SCAN perturbation theory, at 0 K", "program": "our DFT code", "known_error": "In our tests against measurements, in r²SCAN, electronic permittivities of main-group and closed-shell compounds were typically 4% too high (65 crystals), and static ones under 20 were 4% off (85, mostly measured at room temperature); in oxides with 4f in the core, three electronic ones were within 7% and four static ones under 30 were 1 to 22% off."}, "notes": ["The indices and the reflectance, at normal incidence, hold well below the gap and above the vibrations, and the polarisability is by Clausius and Mossotti's relation. A single permittivity is a mean over directions, and the single index and the reflectance follow from the mean electronic permittivity. The principal indices are listed lowest first, and the birefringence is their spread.", "Tensors have x along a and y in the plane of a and b, and a Born tensor is that of the atom at its site's listed position, with a row for each direction of the field. An element's sites are numbered in the structure's order.", "The listed frequencies are harmonic, at Γ and transverse, with each degenerate set given once. Stability away from Γ wasn't calculated.", "The static permittivity is for a cell that keeps its shape, so it leaves out any part from a piezoelectric strain.", "The remaining notes are on the crystal's structure and ground state.", "Tb is calculated as trivalent, with its 4f electrons held in the core, so their moment and levels are left out. Its PAW file is pslibrary's, regenerated with an added f projector that was set by agreement with VASP.", "Tb's filled 4f level can really lie above the anions' bands, and narrow the gap greatly.", "The gap in r²SCAN is usually too narrow, unless a real 4f level lies inside it."], "structure": {"cell": {"a": 7.245, "b": 8.323, "c": 7.88, "beta": 91.68}, "sites": [["K", "2a", 0.2326, -0.0015, 0.2802], ["Tb", "2a", 0.2631, 0.3131, 0.757], ["P", "2a", 0.0637, 0.9377, 0.9044], ["P", "2a", 0.1158, 0.5656, 0.4006], ["P", "2a", 0.4009, 0.7304, 0.9022], ["P", "2a", 0.4978, 0.4637, 0.3803], ["O", "2a", 0.0264, 0.7205, 0.3529], ["O", "2a", 0.0363, 0.4254, 0.279], ["O", "2a", 0.074, 0.4097, 0.962], ["O", "2a", 0.1106, 0.509, 0.5791], ["O", "2a", 0.1805, 0.0835, 0.9274], ["O", "2a", 0.1886, 0.7804, 0.8895], ["O", "2a", 0.3243, 0.577, 0.3423], ["O", "2a", 0.3334, 0.0659, 0.615], ["O", "2a", 0.4136, 0.5678, 0.8261], ["O", "2a", 0.4655, 0.363, 0.533], ["O", "2a", 0.4739, 0.7594, 0.0782], ["O", "2a", 0.4903, 0.3551, 0.214]], "relaxed_in": "r²SCAN", "starting_structure": "a calculated one from the Materials Project"}, "values": {"static_permittivity": 6.65, "electronic_permittivity": 2.59, "ionic_permittivity": 4.06, "refractive_index": 1.61, "principal_refractive_indices": [1.597, 1.611, 1.616], "birefringence": 0.019, "reflectance_below_the_gap": 0.054, "electronic_polarisability_Å3_per_formula_unit": 19.6, "static_permittivity_tensor": [[6.49, 0, -0.15], [0, 7.3, 0], [-0.15, 0, 6.15]], "electronic_permittivity_tensor": [[2.6, 0, -0.01], [0, 2.55, 0], [-0.01, 0, 2.6]], "born_charges_e": [{"site": "K", "mean": 1.21, "tensor": [[1.27, 0.02, 0.02], [0.1, 1.1, -0.03], [-0.03, 0, 1.27]]}, {"site": "Tb", "mean": 4.17, "tensor": [[4.08, -0.13, -0.3], [0.4, 4.31, 0], [0.07, -0.2, 4.12]]}, {"site": "P1", "mean": 3.61, "tensor": [[3.82, -0.41, -0.05], [0.03, 3.33, -0.36], [-0.26, -0.11, 3.68]]}, {"site": "P2", "mean": 3.57, "tensor": [[3.93, 0, 0.29], [-0.38, 3.11, -0.22], [0.37, 0.19, 3.66]]}, {"site": "P3", "mean": 3.76, "tensor": [[3.67, 0.16, 0.35], [-0.35, 3.88, -0.09], [-0.22, -0.24, 3.71]]}, {"site": "P4", "mean": 3.62, "tensor": [[3.74, -0.35, -0.39], [0.31, 3.36, 0.27], [-0.23, 0.01, 3.76]]}, {"site": "O1", "mean": -1.58, "tensor": [[-1.71, 0.53, -0.34], [0.6, -1.84, 0.36], [-0.31, 0.19, -1.18]]}, {"site": "O2", "mean": -1.72, "tensor": [[-1.46, -0.33, -0.97], [-0.18, -1.29, -0.56], [-0.76, -0.57, -2.41]]}, {"site": "O3", "mean": -1.71, "tensor": [[-1.92, 0.29, 0.85], [0.32, -1.17, -0.42], [0.95, -0.38, -2.05]]}, {"site": "O4", "mean": -1.57, "tensor": [[-1.25, 0.16, -0.08], [0.16, -1.31, 0.54], [-0.15, 0.64, -2.16]]}, {"site": "O5", "mean": -1.53, "tensor": [[-1.38, -0.39, 0.08], [-0.56, -1.94, 0.2], [0.07, 0.18, -1.26]]}, {"site": "O6", "mean": -1.78, "tensor": [[-2.63, 1.14, 0], [1.02, -1.81, -0.02], [0.07, 0.01, -0.9]]}, {"site": "O7", "mean": -1.73, "tensor": [[-3.04, 0.61, 0.15], [0.52, -1.14, 0.14], [0.09, 0.1, -1.02]]}, {"site": "O8", "mean": -1.59, "tensor": [[-1.74, 0.62, 0.19], [0.62, -1.76, -0.19], [0.1, -0.19, -1.26]]}, {"site": "O9", "mean": -1.61, "tensor": [[-1.17, -0.19, -0.07], [-0.1, -2.39, -0.55], [-0.02, -0.36, -1.27]]}, {"site": "O10", "mean": -1.62, "tensor": [[-1.38, -0.13, 0.42], [-0.26, -1.33, 0.46], [0.5, 0.6, -2.15]]}, {"site": "O11", "mean": -1.67, "tensor": [[-1.63, -0.19, -0.78], [-0.02, -1.16, -0.11], [-0.74, -0.27, -2.23]]}, {"site": "O12", "mean": -1.82, "tensor": [[-1.21, 0.56, 0.62], [0.31, -1.92, -1.18], [0.5, -1.2, -2.32]]}], "infrared_active_frequencies_cm-1": [65, 66, 74, 79, 89, 90, 101, 102, 104, 113, 116, 129, 131, 139, 140, 149, 150, 154, 157, 163, 164, 167, 169, 176, 184, 185, 194, 205, 206, 210, 218, 231, 232, 247, 251, 267, 278, 283, 286, 312, 318, 331, 333, 335, 340, 352, 356, 365, 372, 395, 401, 405, 405, 425, 430, 452, 454, 471, 473, 483, 491, 494, 503, 528, 528, 534, 537, 543, 554, 557, 560, 593, 596, 660, 671, 721, 726, 734, 749, 787, 794, 900, 900, 1004, 1010, 1029, 1045, 1073, 1077, 1079, 1086, 1124, 1129, 1130, 1131, 1175, 1183, 1216, 1225, 1237, 1238, 1252, 1255, 1261, 1336], "permittivity_that_each_adds": [0.04, 0.42, 0.01, 0.01, 0.01, 0.06, 0.02, 0.0, 0.0, 0.03, 0.01, 0.03, 0.01, 0.15, 0.0, 0.0, 0.14, 0.17, 0.0, 0.25, 0.21, 0.06, 0.3, 0.18, 0.0, 0.17, 0.26, 0.01, 0.0, 0.03, 0.01, 0.0, 0.01, 0.06, 0.01, 0.0, 0.01, 0.0, 0.0, 0.03, 0.01, 0.0, 0.0, 0.01, 0.0, 0.0, 0.0, 0.0, 0.03, 0.0, 0.01, 0.0, 0.0, 0.0, 0.07, 0.03, 0.0, 0.0, 0.21, 0.06, 0.02, 0.03, 0.02, 0.07, 0.01, 0.05, 0.01, 0.03, 0.0, 0.0, 0.01, 0.0, 0.0, 0.0, 0.0, 0.0, 0.0, 0.02, 0.01, 0.01, 0.01, 0.0, 0.12, 0.09, 0.07, 0.04, 0.0, 0.01, 0.01, 0.04, 0.0, 0.0, 0.0, 0.0, 0.01, 0.0, 0.0, 0.0, 0.01, 0.06, 0.01, 0.0, 0.06, 0.04, 0.0], "other_optical_frequencies_cm-1": [], "highest_polar_longitudinal_frequency_cm-1": 1337}, "ground_state": {"method": "r²SCAN", "program": "our DFT code", "energy_above_hull_meV_per_atom": 0, "magnetic_order_without_4f_moments": "none"}, "notes_on_the_results": {"notes": ["Of the 4.06 that the ions add to the mean permittivity, 0.42 comes from the vibration at 66 cm⁻¹ (kinetic energy 79% K and 11% O). The polar vibrations' mean frequency, weighted by what each adds and taken over inverse squares, is 145 cm⁻¹.", "The lowest optical vibration's kinetic energy is 86% K and 10% O, and the highest one's 56% O and 44% P."]}, "run_times": {"this_property": ["Our DFT code, r²SCAN DFPT Γ-point phonons, permittivity and Born charges with their ground state (36 atoms, 24 k-points): 60 min on 16 vCPUs (Intel Xeon)."]}}